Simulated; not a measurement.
{"material": "amorphous SiO₂/largely crystalline HfO₂ with an oxide layer of Pm", "family": "dipole layers between amorphous silica and largely crystalline hafnia", "design": {"dopant": "Pm", "codopant": null, "share": 50}, "added_cations_1e14_per_cm2": {"Pm": 7.26}, "method": "Learned potentials made this structure. NEP89 quenched the two films, and PET-MAD relaxed them, and then, with every mass set to 25 u, melted the middle of the stack at 5000 K, held it at 3200 K for 4.5 ps, cooled it to 1400 K in 9 ps and then to 100 K, and relaxed it. r²SCAN in our DFT code at 500 eV (PAW, Γ point, dipole correction) then relaxed it for up to 12 steps, towards 0.12 eV/Å. Atoms tagged 0 stayed where the potentials put them, and those tagged 2 moved as one body. The undoped stacks' and crystalline oxides' values were calculated beforehand in our DFT code, with the same PAW files. A threshold shift is the vacuum step of a blank, which is the same stack with a layer of HfO₂, less this stack's. The learned potential is poor for open 4f shells, so it melted La in place of Pm, and only the DFT relaxation tells the two apart. There Pm is trivalent, with its 4f electrons held in the core, so their levels are left out of the gap.", "check_against_measurements": "This method missed its check: for six elements, differences between mean shifts were 0.32 V off, where 0.25 was allowed and predicting no change gives 0.44. That supports a large change's direction, and not its size. The other quantities are unchecked. No measured shift was compared for Pm.", "limits": "There is no silicon channel, gate metal or fixed charge, and the layer was put at the interface by hand. The potentials have no explicit long-range electrostatics. PET-MAD's energies favour large dipoles more than r²SCAN's do, so it probably exaggerates differences between layers. The slab's free faces can set its gap. The melt's height is fixed by an assumed volume for each oxide, which the added thickness mostly repeats.", "note": "This is one small glass. Its step scatters from glass to glass by 0.6 to 1.2 V, depending on the layer, so only the mean of many is a prediction. A state's shares are as our DFT code divides it among the atoms, and another division would give other shares.", "caution": "Some of these results are doubtful; see the notes after them.", "zero_of_the_shifts": "The blank only adds HfO₂ to HfO₂, which should shift nothing, yet its vacuum step lies 0.26 ± 0.05 V from that of the stack with no layer, for an unknown cause. So the zero of these shifts is unsure by about that much, and those from the blank were mostly more negative than the measured ones.", "threshold_shift_of_all_cells_V": {"mean": -0.532, "standard_error": 0.08, "cells": 127, "mean_from_the_stack_with_no_layer": -0.267}, "r2SCAN": {"vacuum_step_hafnia_less_silica_eV": -0.473, "slab_gap_eV": 3.719, "highest_filled_state_shares": {"O": 0.93, "Si": 0.0, "Hf": 0.06, "Pm": 0.02}, "lowest_empty_state_shares": {"O": 0.48, "Si": 0.01, "Hf": 0.45, "Pm": 0.06}, "threshold_shift_V": -1.047, "largest_force_left_eV_per_angstrom": 0.235, "dopants": {"Pm": {"effective_coordination_number": 5.69, "oxygen_bond_angstrom": 2.37, "share_of_its_oxygens_on_Si": 0.28, "share_of_its_oxygens_on_Hf": 0.72}}, "Si_O_Si_bridges": 45, "oxygens_on_one_Si": 6, "O_O_bonds": 0}, "structure_from_the_learned_potentials": {"cell_angstrom": [10.5, 10.5, 30.0], "elements": "O Si O Si O O O Si O O Si Si O O Si Si O Si O Si O O O O O O Si O O Si Si O Si O O O O O O O O O Si O Si Si Si Si O O O O O O O O Si Si O O O O Si Si O O Si O O O O Si O O Hf O Hf O O O O O O O Hf Hf O Hf O O O O O O O O O O O Hf O Hf O O O Hf Hf O Hf O Hf O O O O Hf O O O O O Hf Hf Hf O Hf O Hf O O O O O Hf Hf O Hf Hf Hf O Hf O Hf O O Pm O O Pm Pm O Pm O O O O Pm Pm Pm O Pm O O O", "tags": "10011010111001110001011000111001110010000001100101111000100010110011111012112111111111122212211122222221211122212221212122211111222121122221112211111111111111111111", "positions_angstrom": [[4.243, 1.184, 14.881], [8.084, 5.656, 6.882], [2.458, 1.23, 8.078], [1.377, 1.577, 12.029], [4.125, 6.241, 10.238], [4.621, 7.228, 5.787], [2.493, 3.321, 10.082], [8.967, 0.831, 7.466], [4.068, 7.447, 12.596], [5.897, 8.357, 10.984], [3.141, 3.64, 11.526], [7.81, 8.662, 7.083], [7.625, 8.585, 8.716], [8.284, 6.198, 11.078], [3.205, 6.543, 11.533], [6.659, 9.278, 9.869], [8.011, 5.58, 8.51], [2.859, 3.557, 6.049], [8.404, 7.239, 6.555], [7.665, 5.135, 12.19], [5.014, 1.647, 7.524], [8.493, 10.222, 13.311], [8.877, 1.788, 11.579], [6.356, 9.006, 6.451], [0.539, 3.223, 8.246], [4.599, 8.04, 8.25], [5.98, 2.796, 11.463], [9.573, 4.15, 10.215], [6.373, 8.037, 13.729], [5.016, 5.669, 6.201], [3.93, 6.607, 8.676], [7.469, 10.314, 10.801], [1.237, 7.397, 9.501], [2.709, 5.102, 12.187], [9.648, 1.973, 6.517], [4.716, 5.544, 7.779], [1.304, 0.924, 10.531], [10.43, 6.488, 9.234], [6.643, 5.344, 6.117], [5.637, 10.237, 9.04], [2.336, 6.854, 8.434], [2.965, 3.714, 7.66], [6.07, 1.26, 8.672], [7.214, 3.828, 11.313], [5.406, 8.515, 12.544], [10.417, 3.417, 6.728], [4.815, 8.59, 6.721], [8.681, 0.164, 11.808], [9.85, 0.458, 8.76], [0.184, 5.619, 17.908], [6.039, 1.906, 12.819], [2.826, 2.296, 12.404], [1.827, 7.231, 11.029], [3.967, 4.629, 5.454], [7.546, 1.38, 8.024], [0.984, 8.976, 9.326], [5.489, 0.797, 13.914], [3.644, 0.997, 6.936], [3.87, 9.921, 6.506], [9.304, 4.615, 6.497], [4.722, 3.787, 11.558], [1.226, 3.705, 5.745], [9.088, 5.642, 9.734], [9.507, 3.276, 11.581], [8.76, 9.914, 6.678], [3.258, 1.998, 5.689], [0.28, 10.3, 9.893], [5.013, 10.046, 12.934], [5.888, 2.083, 10.034], [0.525, 2.991, 12.082], [9.921, 9.836, 11.168], [2.073, 2.758, 8.612], [1.647, 7.395, 20.48], [3.188, 9.13, 22.724], [8.446, 5.698, 17.067], [8.112, 7.979, 20.91], [1.435, 8.016, 23.01], [1.694, 10.342, 20.056], [5.057, 2.59, 20.846], [10.176, 1.378, 18.783], [1.22, 2.474, 20.9], [6.724, 2.073, 18.315], [4.553, 8.291, 16.026], [9.018, 3.955, 16.199], [3.75, 9.89, 20.189], [3.564, 6.593, 20.187], [7.818, 4.681, 18.81], [10.186, 0.103, 24.113], [8.434, 4.2, 24.539], [4.933, 4.2, 24.546], [5.934, 10.21, 19.728], [8.437, 1.395, 24.488], [1.438, 9.454, 24.536], [3.695, 8.805, 18.627], [4.612, 8.176, 20.969], [3.51, 4.608, 20.102], [10.185, 9.13, 22.723], [8.434, 9.452, 24.538], [4.935, 6.643, 24.489], [3.187, 5.35, 24.115], [10.182, 1.353, 22.528], [3.188, 0.1, 24.115], [1.432, 6.644, 24.482], [2.021, 3.274, 18.383], [1.431, 1.396, 24.485], [10.36, 0.56, 20.598], [0.047, 7.232, 19.264], [8.379, 2.762, 20.875], [6.686, 0.101, 24.115], [3.188, 3.88, 22.724], [8.434, 2.765, 23.013], [0.84, 8.245, 17.56], [6.682, 3.881, 22.725], [3.187, 1.354, 22.533], [4.936, 9.451, 24.542], [2.24, 4.764, 17.022], [6.68, 6.604, 22.533], [9.156, 6.786, 15.48], [6.683, 9.132, 22.723], [1.338, 3.695, 15.527], [10.185, 6.603, 22.528], [8.434, 8.016, 23.012], [6.684, 5.349, 24.117], [0.744, 10.23, 17.845], [3.056, 6.357, 18.173], [7.779, 9.226, 19.301], [10.261, 0.391, 16.26], [2.799, 7.952, 16.899], [1.438, 4.202, 24.538], [3.187, 6.604, 22.531], [4.939, 1.394, 24.491], [5.659, 6.118, 19.707], [8.437, 6.642, 24.482], [3.038, 2.686, 20.05], [7.563, 6.151, 20.327], [10.186, 3.878, 22.723], [4.935, 8.013, 23.014], [1.437, 2.765, 23.011], [10.186, 5.35, 24.112], [9.603, 5.783, 20.329], [6.778, 1.603, 20.328], [7.523, 9.839, 17.368], [4.934, 2.763, 23.015], [6.684, 1.355, 22.531], [3.82, 1.121, 19.017], [5.52, 4.302, 18.263], [9.06, 4.371, 12.781], [8.333, 0.216, 20.542], [8.379, 1.719, 16.639], [1.971, 1.438, 15.116], [4.082, 4.373, 16.43], [0.073, 5.25, 14.555], [1.045, 0.624, 13.242], [6.534, 5.73, 16.59], [2.182, 6.426, 15.648], [6.648, 5.485, 13.316], [5.048, 10.484, 17.123], [10.143, 3.776, 19.51], [8.084, 8.93, 15.059], [9.943, 9.291, 19.34], [5.056, 6.149, 14.895], [6.615, 0.521, 15.094], [2.456, 10.19, 16.745], [8.303, 7.272, 18.54]]}, "structure_after_r2SCAN": {"cell_angstrom": [10.5, 10.5, 30.0], "elements": "O Si O Si O O O Si O O Si Si O O Si Si O Si O Si O O O O O O Si O O Si Si O Si O O O O O O O O O Si O Si Si Si Si O O O O O O O O Si Si O O O O Si Si O O Si O O O O Si O O Hf O Hf O O O O O O O Hf Hf O Hf O O O O O O O O O O O Hf O Hf O O O Hf Hf O Hf O Hf O O O O Hf O O O O O Hf Hf Hf O Hf O Hf O O O O O Hf Hf O Hf Hf Hf O Hf O Hf O O Pm O O Pm Pm O Pm O O O O Pm Pm Pm O Pm O O O", "tags": "10011010111001110001011000111001110010000001100101111000100010110011111012112111111111122212211122222221211122212221212122211111222121122221112211111111111111111111", "positions_angstrom": [[4.23, 1.092, 14.725], [8.084, 5.656, 6.882], [2.458, 1.23, 8.078], [1.329, 1.611, 12.063], [4.1, 6.189, 10.218], [4.621, 7.228, 5.787], [2.501, 3.312, 10.066], [8.967, 0.831, 7.466], [4.067, 7.396, 12.539], [5.879, 8.272, 10.873], [3.139, 3.609, 11.509], [7.81, 8.662, 7.083], [7.625, 8.585, 8.716], [8.312, 6.198, 11.067], [3.189, 6.516, 11.503], [6.653, 9.267, 9.857], [8.011, 5.58, 8.51], [2.859, 3.557, 6.049], [8.404, 7.239, 6.555], [7.651, 5.103, 12.128], [5.014, 1.647, 7.524], [8.508, 10.249, 13.291], [8.914, 1.756, 11.509], [6.356, 9.006, 6.451], [0.539, 3.223, 8.246], [4.599, 8.04, 8.25], [5.966, 2.812, 11.41], [9.575, 4.147, 10.161], [6.447, 7.957, 13.533], [5.016, 5.669, 6.201], [3.93, 6.607, 8.676], [7.441, 10.299, 10.805], [1.23, 7.4, 9.49], [2.658, 5.076, 12.153], [9.648, 1.973, 6.517], [4.716, 5.544, 7.779], [1.268, 0.918, 10.572], [10.43, 6.488, 9.234], [6.643, 5.344, 6.117], [5.637, 10.237, 9.04], [2.336, 6.854, 8.434], [2.965, 3.714, 7.66], [6.07, 1.26, 8.672], [7.234, 3.791, 11.217], [5.414, 8.443, 12.438], [10.417, 3.417, 6.728], [4.815, 8.59, 6.721], [8.677, 0.143, 11.793], [9.85, 0.458, 8.76], [0.312, 5.261, 17.473], [6.008, 1.862, 12.712], [2.805, 2.296, 12.398], [1.8, 7.206, 11.028], [3.967, 4.629, 5.454], [7.546, 1.38, 8.024], [0.984, 8.976, 9.326], [5.438, 0.69, 13.726], [3.644, 0.997, 6.936], [3.87, 9.921, 6.506], [9.304, 4.615, 6.497], [4.71, 3.806, 11.537], [1.226, 3.705, 5.745], [9.092, 5.643, 9.723], [9.475, 3.262, 11.522], [8.76, 9.914, 6.678], [3.258, 1.998, 5.689], [0.27, 10.296, 9.904], [4.956, 9.972, 12.73], [5.829, 2.114, 9.984], [0.52, 3.061, 12.01], [9.89, 9.777, 11.136], [2.073, 2.758, 8.612], [1.618, 7.156, 19.899], [3.16, 8.819, 22.004], [8.457, 5.293, 16.44], [8.183, 7.507, 20.236], [1.407, 7.705, 22.289], [1.502, 10.11, 19.475], [4.996, 2.371, 20.093], [9.916, 1.008, 18.036], [1.115, 2.295, 20.131], [6.578, 1.687, 17.647], [4.536, 8.104, 15.597], [9.033, 3.384, 16.163], [3.492, 9.582, 19.652], [3.562, 6.333, 19.441], [7.711, 4.268, 18.261], [10.158, -0.208, 23.392], [8.406, 3.889, 23.818], [4.905, 3.889, 23.825], [5.857, 9.874, 19.076], [8.409, 1.084, 23.767], [1.41, 9.143, 23.816], [3.529, 8.547, 18.075], [4.581, 7.864, 20.261], [3.271, 4.245, 18.85], [10.157, 8.819, 22.003], [8.406, 9.141, 23.818], [4.907, 6.332, 23.768], [3.159, 5.039, 23.394], [10.154, 1.042, 21.807], [3.16, -0.212, 23.395], [1.404, 6.333, 23.761], [1.904, 2.582, 17.44], [1.403, 1.085, 23.764], [10.101, 0.315, 19.917], [-0.072, 6.842, 18.808], [8.453, 2.243, 20.137], [6.658, -0.21, 23.394], [3.16, 3.569, 22.003], [8.406, 2.454, 22.292], [0.739, 7.839, 17.07], [6.654, 3.57, 22.004], [3.159, 1.042, 21.812], [4.908, 9.14, 23.821], [2.242, 4.51, 16.71], [6.652, 6.293, 21.812], [9.266, 6.394, 14.921], [6.655, 8.821, 22.002], [1.32, 3.687, 15.049], [10.157, 6.292, 21.808], [8.406, 7.705, 22.292], [6.656, 5.038, 23.396], [0.512, 9.809, 17.256], [3.056, 6.247, 17.483], [7.659, 8.785, 18.743], [9.881, -0.345, 15.719], [2.684, 7.832, 16.28], [1.41, 3.891, 23.818], [3.159, 6.292, 21.81], [4.911, 1.083, 23.77], [5.545, 5.654, 19.153], [8.409, 6.33, 23.762], [2.893, 2.327, 19.245], [7.515, 5.672, 19.724], [10.158, 3.567, 22.003], [4.907, 7.702, 22.293], [1.409, 2.454, 22.29], [10.158, 5.039, 23.391], [9.519, 5.261, 19.726], [6.672, 1.221, 19.644], [7.394, 9.343, 16.833], [4.906, 2.452, 22.295], [6.656, 1.044, 21.81], [3.739, 0.72, 18.443], [5.537, 3.893, 17.629], [9.026, 4.335, 12.728], [8.16, -0.23, 19.982], [8.292, 1.258, 16.063], [2.102, 1.504, 15.094], [4.034, 4.147, 15.903], [0.53, 5.28, 13.885], [0.965, 0.737, 13.308], [6.555, 5.343, 16.058], [2.282, 6.301, 14.988], [6.511, 5.398, 13.126], [5.089, 10.122, 16.725], [9.947, 3.346, 18.6], [8.235, 8.604, 14.784], [9.8, 8.938, 18.772], [4.947, 6.014, 14.652], [6.544, 0.303, 14.845], [2.241, 9.934, 16.209], [8.275, 6.813, 17.917]]}, "notes_on_the_results": {"known_limit": "Where our DFT code holds a lanthanide's 4f shell in the core, it uses pslibrary's PAW files with an added f projector. That projector was set by agreement with VASP, so a repeat in VASP isn't wholly independent. "}, "run_times": ["melt and quench of 2 cells with the learned potential PET-MAD, 64 runs (164 atoms): 2,072 to 5,028 s each on 4 vCPUs (AMD EPYC, Intel Xeon).", "r²SCAN relaxation in our DFT code, 128 runs (164 atoms): 156 to 1,005 s each on 16 vCPUs (AMD EPYC, Intel Xeon).", "HSE06 single point in our DFT code, 4 runs (164 atoms): 430 to 716 s each on 16 vCPUs (AMD EPYC, Intel Xeon)."]}